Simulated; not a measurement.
{"formula": "RhSbO4", "space_group": "P2_1/c", "property": "lattice thermal conductivity", "of": {"temperature_K": 600}, "method": {"name": "the phonons' Boltzmann equation with three-phonon, four-phonon and isotope scattering, and wave-like tunnelling between branches, on forces from r²SCAN", "program": "The DFT code, phono3py 4.13 and FourPhonon 1.3, with our own scripts for the force constants", "known_error": "In our test of r²SCAN near 300 K on 44 crystals that are bonded in three dimensions, it lay typically 13% above single crystals' measured values and 50% above polycrystals', and one in ten was off by a factor of 2."}, "notes": ["The crystal is taken as perfectly ordered, and any mixing of its elements on one kind of site, as in a solid solution, would usually lower the conductivity, and greatly if their masses differ widely.", "The conductivity is a mean over directions, for the perfect lattice as it is at 0 K, whether or not that survives to this temperature.", "The force constants were fitted to the forces in 118 randomly displaced supercells, with Born charges found by perturbation theory with r²SCAN.", "The strongest bonds set the cubic forces' share, which says little of a loosely held atom.", "The carriers' medians are weighted by the heat that each mode carries, and that of the free path needn't be the product of the other two. These medians follow whichever modes still carry the heat, so more scattering can raise them.", "Branches are counted from the lowest at each wavevector.", "The phonons' mesh has 729 wavevectors, and a listed mode's share of the heat is that of all its equivalent wavevectors together. The modes nearest Γ also stand for the longer waves that the mesh misses, so their shares, and those of the lowest frequencies, depend on the mesh. The four-phonon rates are sampled at random, so the lifetime and share of a mode that is scattered mostly that way can be far off.", "Tunnelling between branches is in the conductivity, and is left out of the shares of the heat and of the medians.", "An element's sites are numbered in the order in which the structure lists them.", "Wavevectors q are in the reciprocal axes of the conventional cell.", "The values leave out spin–orbit coupling."], "caution": "The crystal's structure or ground state is in some doubt; see the notes after the results.", "values": {"conductivity_W_per_m_K": 9.4, "conductivity_by_axis_W_per_m_K": {"a": 8.7, "b": 7.7, "c": 9.8}, "principal_conductivities_W_per_m_K": [7.6, 7.7, 13], "isotopically_pure_conductivity_W_per_m_K": 9.4, "conductivity_in_100_nm_grains_W_per_m_K": 7.4, "conductivity_by_axis_within_one_100_nm_grain_W_per_m_K": {"a": 7.0, "b": 5.9, "c": 7.7}, "frequency_below_which_heat_is_carried_in_100_nm_grains_cm-1": {"50%": 118, "90%": 281}, "percent_of_heat_by_the_lowest_three_branches_in_100_nm_grains": 62, "lattice_thermal_diffusivity_mm2_per_s": 2.8, "isochoric_heat_capacity_MJ_per_m3_K": 3.36, "heat_carriers": {"median_free_path_nm": 20, "median_speed_km_per_s": 3.8, "median_lifetime_ps": 5.1, "percent_of_heat_capacity_that_carries_half_the_heat": 2.2}, "frequency_below_which_heat_is_carried_cm-1": {"50%": 108, "90%": 248}, "percent_of_heat_by_frequency_cm-1": {"0 to 50": 13, "50 to 100": 32, "100 to 150": 30, "150 to 200": 10, "200 to 250": 6, "250 to 300": 3, "300 to 350": 3, "over 350": 3}, "percent_of_heat_by_branch": {"1": 32, "2": 30, "3": 5, "4": 11, "5": 2, "6": 2, "7 to 36": 18}, "modes_that_carry_the_most_heat": [{"branch": 1, "at": "q = (0, 1/9, 0)", "equivalent_wavevectors": 2, "frequency_cm-1": 31, "speed_km_per_s": 3.9, "lifetime_ps": 57, "percent_of_heat": 1.8}, {"branch": 1, "at": "q = (0, 0, 1/9)", "equivalent_wavevectors": 2, "frequency_cm-1": 27, "speed_km_per_s": 3.8, "lifetime_ps": 70, "percent_of_heat": 1.7}, {"branch": 2, "at": "q = (1/9, 1/9, −1/9)", "equivalent_wavevectors": 4, "frequency_cm-1": 44, "speed_km_per_s": 3.8, "lifetime_ps": 33, "percent_of_heat": 1.5}, {"branch": 2, "at": "q = (1/9, 1/9, 0)", "equivalent_wavevectors": 4, "frequency_cm-1": 51, "speed_km_per_s": 4.8, "lifetime_ps": 19, "percent_of_heat": 1.4}, {"branch": 2, "at": "q = (0, 1/9, 1/9)", "equivalent_wavevectors": 4, "frequency_cm-1": 51, "speed_km_per_s": 4.7, "lifetime_ps": 18, "percent_of_heat": 1.2}, {"branch": 2, "at": "q = (1/9, 0, 0)", "equivalent_wavevectors": 2, "frequency_cm-1": 32, "speed_km_per_s": 4.7, "lifetime_ps": 27, "percent_of_heat": 1.0}, {"branch": 2, "at": "q = (0, 0, 1/9)", "equivalent_wavevectors": 2, "frequency_cm-1": 32, "speed_km_per_s": 4.7, "lifetime_ps": 27, "percent_of_heat": 1.0}, {"branch": 4, "at": "q = (1/9, 1/9, 1/9)", "equivalent_wavevectors": 4, "frequency_cm-1": 111, "speed_km_per_s": 7.8, "lifetime_ps": 6.1, "percent_of_heat": 0.9}], "heat_capacity_weighted_anharmonic_linewidth_percent_of_frequency": 2.2, "cubic_forces_at_classical_thermal_displacements_percent_of_harmonic": 18, "four_phonon_percent_of_heat_carrying_phonons_scattering": 31, "tunnelling_percent_of_conductivity": 6}, "structure": {"cell": {"a": 5.54, "b": 4.66, "c": 5.605, "beta": 111.96}, "sites": [["Rh", "2a", 0, 0, 0], ["Sb", "2d", 0.5, 0, 0.5], ["O", "4e", 0.1591, 0.1875, 0.3533], ["O", "4e", 0.3518, 0.6943, 0.6587]], "relaxed_in": "r²SCAN", "starting_structure": "a calculated one from the Alexandria database"}, "ground_state": {"method": "r²SCAN", "program": "dft", "energy_above_hull_meV_per_atom": 5, "magnetic_order": "none"}, "notes_on_the_results": {"notes": ["The direction of the lowest principal value lies 28° from a.", "The conductivity would be 61% higher without four-phonon scattering, and 1% lower in the relaxation-time approximation.", "Our own correction for the longest sound waves, which phono3py's mesh samples poorly, gives 7% of the conductivity.", "The grains' walls are taken to scatter every phonon. The conductivity in grains includes 0.60 W/(m K) of tunnelling, which was calculated again with the walls' scattering added to the modes' widths. The values by axis within one grain include tunnelling.", "Tunnelling isn't calculated again for the mean values without four-phonon scattering and with one isotope of each element, but is held at 0.60 W/(m K).", "By the fitted force constants, the lowest optical mode at Γ is 56 cm⁻¹, with 100% of its kinetic energy on O (53% on O1 and 47% on O2); and the lowest mode of the waves that double the cell, at q = (1/2, 1/2, 1/2), is 101 cm⁻¹, with 63% of its kinetic energy on Sb, 24% on Rh and 13% on O. A mode can be low because its atoms are heavy, so these shares needn't show which atom is held most loosely.", "A separate calculation of its harmonic spectrum, by frozen waves, found no imaginary mode at its own wavevectors.", "The remaining notes are on the crystal's structure and ground state.", "The crystal lies 5 meV per atom above another structure of this formula, one from the Materials Project in space group I4_1md.", "In our tests on compounds of Rh, Ir, Pd, Pt or Au with oxygen or a halogen, so narrow a gap in r²SCAN was typically 45 to 65% narrower than HSE06's, which may itself be too wide."]}, "run_times": {"this_property": ["Drawing of randomly displaced supercells: 3 s on 4 vCPUs (AMD EPYC).", "r²SCAN single point, 100 runs: from 6 s (48 atoms, 12 k-points) to 32 s (60 atoms, 36 k-points) on 16 vCPUs (AMD EPYC), summing to 20 min.", "r²SCAN single point, 22 runs (36 atoms): from 16 s (16 k-points) to 24 s (18 k-points) on 4 vCPUs (AMD EPYC), summing to 7.3 min.", "r²SCAN DFPT permittivity and Born charges with their ground state (12 atoms, 180 k-points, further k-points of its own for the field's response): 48 s on 16 vCPUs (Intel Xeon).", "phono3py and FourPhonon, phonon Boltzmann transport with three-phonon scattering and randomly sampled four-phonon processes, after a fit of force constants to given forces (12 atoms, 729 three-phonon q-points): 6.0 min on 16 vCPUs (AMD EPYC).", "Together these used 7.6 vCPU-hours."]}}